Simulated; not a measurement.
{"formula": "CaSbS2Br", "space_group": "C2/m", "property": "relaxed structure and formation energy", "method": {"name": "r²SCAN+rVV10", "program": "dft", "known_error": "On layered crystals in our tests, it missed measured formation enthalpies by 0.08 eV per atom and volumes by 1.9% on average. Its competing phases and elements may have used any of our builds. Put on one zero, their energies agreed within 0.13 meV per atom in nine of ten, but about one magnetic run in fifty ended in another state."}, "notes": ["A learned potential took the relaxation's first steps, and DFT finished it. No distortion of lower symmetry was looked for, except any that an order of spins or orbitals brings, so the crystal may be unstable against one.", "The values with spin–orbit coupling rest on a further run, with no atom moved. All the others leave it out.", "The hull is built from a list of measured and predicted phases of these elements, in the same method. Most of those were relaxed by a learned potential and then loosely by DFT, which in a few left the potential's cell as it was.", "A label such as Ca1 counts that element's sites, in the structure's order.", "Our list of phases has no other structure of this formula, so none was compared.", "The gap in r²SCAN+rVV10 is typically 20 to 30% too narrow, by our tests."], "values": {"formation_energy_eV_per_atom": -1.338, "energy_above_hull_meV_per_atom": 8, "cohesive_energy_eV_per_atom": 3.87, "band_gap_eV": 1.82, "gap_is_direct": false, "least_direct_gap_eV": 1.9, "density_g_per_cm3": 3.82, "volume_Å3_per_atom": 26.58, "magnetic_order": "none", "formation_energy_with_spin_orbit_eV_per_atom": -1.331, "band_gap_with_spin_orbit_eV": 1.78, "least_direct_gap_with_spin_orbit_eV": 1.86, "dimensions_of_bonding": 2, "is_polar": false, "nearest_neighbours_Å": {"Sb–S": 2.48, "Ca–S": 2.77, "Ca–Br": 2.84}, "neighbours": {"Ca1": "6 S (2 at 2.77 and 4 at 2.83 Å) [CaS₆ octahedron, angles 80 to 100°]", "Ca2": "4 Br at 2.84 Å and 2 S at 2.84 Å [CaBr₄S₂ octahedron]", "Sb": "5 S (1 at 2.48, 2 at 2.62 and 2 at 3.02 Å)", "S1": "2 Sb at 2.62 Å and 2 Ca at 2.77 and 2.84 Å", "S2": "3 Sb (1 at 2.48 and 2 at 3.02 Å) and 2 Ca at 2.83 Å", "Br": "2 Ca at 2.84 Å (89° apart)"}, "shortest_distances_of_other_pairs_Å": {"Ca–Sb": 3.96, "Ca–Ca": 3.98, "Sb–Sb": 3.98}, "lowest_mixture_of_other_formulas": [{"formula": "Sb2S3", "space_group": "Pnma", "share_of_atoms": 0.5, "formation_energy_eV_per_atom": -0.319, "structure_is_from": "the Materials Project"}, {"formula": "CaBr2", "space_group": "R-3m", "share_of_atoms": 0.3, "formation_energy_eV_per_atom": -2.298, "structure_is_from": "Alexandria"}, {"formula": "CaS", "space_group": "Fm-3m", "share_of_atoms": 0.2, "formation_energy_eV_per_atom": -2.485, "structure_is_from": "the Materials Project"}], "energy_above_that_mixture_meV_per_atom": 8}, "structure": {"cell": {"a": 13.323, "b": 3.979, "c": 10.029, "beta": 91}, "sites": [["Ca", "2a", 0, 0, 0], ["Ca", "2c", 0, 0, 0.5], ["Sb", "4i", 0.2854, 0, 0.1819], ["S", "4i", 0.0951, 0, 0.7562], ["S", "4i", 0.353, 0, 0.9529], ["Br", "4i", 0.3652, 0, 0.5893]], "relaxed_in": "r²SCAN+rVV10", "before_relaxation": {"source": "a calculated one, made by putting other elements into a structure from the Materials Project or the Crystallography Open Database and relaxing it with the learned potential PET-OMat", "space_group": "C2/m", "cell": {"a": 13.565, "b": 4.028, "c": 10.204, "beta": 91.3}, "sites": [["Ca", "2a", 0, 0, 0], ["Ca", "2c", 0, 0, 0.5], ["Sb", "4i", 0.2866, 0, 0.1792], ["S", "4i", 0.096, 0, 0.7583], ["S", "4i", 0.3533, 0, 0.9533], ["Br", "4i", 0.3696, 0, 0.5927]]}}, "notes_on_the_results": {"notes": ["Through its 6 S, Ca1 shares edges with 2 Ca and 6 Sb, and corners with 2 Ca (Ca–S–Ca 126°) and 4 Sb. Through its 2 S and 4 Br, Ca2 shares edges with 2 Ca, and corners with 2 Ca (Ca–S–Ca 126°) and 4 Sb. Through its 5 S, Sb shares edges with 3 Ca and 4 Sb, and corners with 4 Ca.", "The strongest bonds, judged by their lengths, form layers, and the shortest contact between those is Sb–S at 3.02 Å. The longer bonds between the layers would make it count as three-dimensional if all were about 0.1 Å shorter, so calling it layered says little about how firmly the layers hold.", "The formation energy is relative to fcc Ca, rhombohedral Sb, orthorhombic S₈ and solid Br₂.", "The CaBr₂ in the mixture lies 7 meV per atom below a measured form, which is in space group Pnnm (COD 4031227).", "No moments survive from a start with parallel spins.", "The band gap is indirect, from the zone-boundary point k = (0, 0, 0.5) to the zone-boundary point k = (1, 0, 0). The least direct gap lies at the zone-boundary point k = (0, 0, 0.5). Here k is in the reciprocal axes of the conventional cell."]}, "run_times": {"relaxation_and_ground_state": ["r²SCAN+rVV10 single point, 2 runs (10 atoms): 4 s (24 k-points) and 15 s (40 k-points, spin-polarised) on 4 vCPUs.", "r²SCAN+rVV10 relaxation, 2 runs (10 atoms): 13 s (160 k-points, 2 steps) and 22 s (40 k-points, 8 steps) on 4 vCPUs (Intel Xeon 6975P-C).", "r²SCAN+rVV10 single point with band energies, 2 runs (10 atoms, 40 k-points): 6 s (bands at 10 k-points) and 7 s (bands at 60 k-points) on 4 vCPUs (AMD EPYC).", "r²SCAN+rVV10+SOC single point with band energies (10 atoms, 24 k-points, bands at 11 k-points): 17 s on 4 vCPUs (Intel Xeon 6975P-C).", "Together these used 5.6 vCPU-minutes."]}}